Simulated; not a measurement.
{"formula": "Mn3N2", "space_group": "I4/mmm", "property": "altermagnetism and spin splitting", "method": {"name": "r²SCAN", "program": "dft", "known_error": "Its classing of a given order agreed with a second analysis for all 137 antiferromagnets in our tests, so it is as sure as the calculated order and structure."}, "notes": ["The remaining notes are on the crystal's structure and ground state.", "r²SCAN can give a metal moments that are too large, or that the real one lacks, and can choose the wrong order.", "r²SCAN's large moments on Mn made several metals' volumes over 5% too large in our tests."], "values": {"is_altermagnet": false, "largest_spin_moment_within_a_sphere_μB": 3.39}, "measured": ["Measured: ordered moment 3.4 μB (for Mn, 11 K, neutron powder diffraction)."], "structure": {"cell": {"a": 2.961, "c": 12.063}, "sites": [["Mn", "2a", 0, 0, 0], ["Mn", "4e", 0, 0, 0.3336], ["N", "4e", 0, 0, 0.1603]], "relaxed_in": "r²SCAN", "starting_structure": "a calculated one from the Materials Project"}, "ground_state": {"method": "r²SCAN", "program": "dft", "energy_above_hull_meV_per_atom": 0, "magnetic_order": "antiferromagnetic"}, "notes_on_the_results": {"notes": ["In the calculated order, spins are opposed in all of the Mn1–Mn2 pairs at 2.90 Å and in all of the Mn2–Mn2 pairs at 2.91 Å. An element's sites are numbered as they come in the structure. The real crystal's pattern can be another.", "It isn't an altermagnet, since a translation takes one spin's atoms to the other's, which makes the two spins' bands the same at every k-point. None of the orders that were searched is one."]}}